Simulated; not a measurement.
{"formula": "RbK3Np2Te6", "space_group": "C2/m", "property": "band gap", "method": {"name": "HSE06, without phonons or spin–orbit coupling", "program": "dft", "known_error": "We have no test on such magnets, and in our tests on four magnetic dioxides of actinides HSE06 missed the measured gap by 0.3 eV on average."}, "notes": ["Whether the gap is direct is judged in the zone of the magnetic cell, which is twice as large as the crystal's primitive cell and folds its bands.", "Spin–orbit coupling, which is left out, splits a partly filled f shell, and may change this gap markedly.", "The remaining notes are on the crystal's structure and ground state.", "A partly filled 5f shell has several states in r²SCAN, and a calculation can end in one that is up to 0.1 eV per atom above the lowest, with another gap and another ranking of the magnetic orders.", "The ground state's moments on neptunium are the spins alone, without the orbital moments that spin–orbit coupling brings. The real moments on neptunium, and their order, may be quite different, or they may vanish.", "r²SCAN+rVV10 can choose the wrong magnetic order, or give one to a crystal that really has none."], "caution": "The crystal's structure or ground state is in some doubt; see the notes after the results.", "values": {"band_gap_eV": 1.02, "gap_type": "direct", "least_direct_gap_eV": 1.02, "band_gap_with_spin_orbit_eV": null}, "structure": {"cell": {"a": 20.808, "b": 4.604, "c": 9.911, "beta": 104.35}, "sites": [["Rb", "2a", 0, 0, 0], ["K", "2c", 0, 0, 0.5], ["K", "4i", 0.3466, 0, 0.1637], ["Np", "4i", 0.3308, 0, 0.6643], ["Te", "4i", 0.1771, 0, 0.132], ["Te", "4i", 0.1764, 0, 0.5582], ["Te", "4i", 0.4754, 0, 0.7271]], "relaxed_in": "r²SCAN+rVV10", "starting_structure": "a calculated one from the Alexandria database"}, "ground_state": {"method": "r²SCAN+rVV10", "program": "dft", "energy_above_hull_meV_per_atom": 55, "band_gap_eV": 0.52, "band_gap_with_spin_orbit_eV": 0.37, "magnetic_order": "antiferromagnetic"}, "notes_on_the_results": {"notes": ["HSE06 with spin–orbit coupling isn't set up here for magnets. The change that the coupling makes in r²SCAN+rVV10 would leave a gap of 0.87 eV, but what it does to this partly filled shell there needn't hold in HSE06.", "The remaining notes are on the crystal's structure and ground state.", "Against the structure on which the magnetic orders were first compared, the lowest one's relaxation strains the crystal by up to 1.5%.", "The ground state's band edges weren't searched for again with spin–orbit coupling, so its gap with that may be too wide."]}, "run_times": {"this_property": ["HSE06 single point with band energies, 2 runs (24 atoms, 6 k-points, bands at 6 k-points, spin-polarised): 36 to 43 min each on 32 vCPUs (Intel Xeon).", "PBEsol+U single point, 2 runs (24 atoms, 4 k-points, spin-polarised): 72 s to 19 min each on 4 vCPUs (Intel Xeon).", "PBEsol+U search for the lowest filling of the orbitals (24 atoms, 4 k-points, spin-polarised, light settings): 5.6 min on 16 vCPUs (Intel Xeon).", "Together these used 45 vCPU-hours."]}}